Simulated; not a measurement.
{"formula": "MoN", "space_group": "P6_3mc", "property": "the elastic constants, and the bulk, shear and Young's moduli", "method": {"name": "small strains, starting from the crystal as relaxed in BLYP", "program": "our DFT code", "run_in": "BLYP", "as_run": ["Our DFT code strained the relaxed crystal, in BLYP."], "in_general": "The cell is strained slightly along each independent direction, its atoms are relaxed, and the elastic constants are read from the stresses, in the ground state's own method and magnetic order. The moduli are Hill's means for a dense polycrystal at 0 K. They say how a perfect crystal gives at first, and nothing of when it yields or breaks. Our DFT code, VASP or ABINIT gives the forces and stresses, and our own scripts fit the constants to them. Outside our DFT code they also relax the atoms, and they correct VASP's stress for its cutoff."}, "notes": ["Our DFT code strained the relaxed crystal, in BLYP."], "caution": "Some of these results are doubtful; see the notes after them.", "values": {"bulk_modulus_in_GPa": null, "shear_modulus_in_GPa": null, "Young's_modulus_in_GPa": null}, "structure": {"cell": {"a": 5.848, "c": 5.71}, "sites": [["Mo", "2a", 0, 0, 0], ["Mo", "6c", 0.486, 0.514, 0.0102], ["N", "2b", "1/3", "2/3", 0.7351], ["N", "6c", 0.1663, 0.8337, 0.2655]], "relaxed_in": "BLYP", "starting_structure": "a measured one from the Crystallography Open Database"}, "notes_on_the_results": {"notes": ["Stiffness: no reliable result. Two cells with opposite strains lie on average 2.75 meV per atom lower than they would if their stress were linear in the strain, so the stresses give no reliable elastic constants. That happens where a strain of that size tips the atoms towards another arrangement.", "A linear fit to the stresses all the same gives, in GPa, C₁₁ = 454, C₁₂ = 154, C₁₃ = 195, C₃₃ = 638, C₄₄ = 218 (atoms relaxed under strains of about 2%, x along a and y in the plane of a and b). Hill's mean of those gives a bulk modulus of 288 GPa and a shear modulus of 181 GPa. These numbers may be far off, and don't count as results."]}, "run_times": {"this_calculation": ["Our DFT code, BLYP relaxation in a fixed cell for the elastic constants, 5 runs (16 atoms, 12×12×12 k-mesh): from 25 s (3 steps) to 15 min (15 steps) on 16 vCPUs, summing to 25 min.", "Our DFT code, BLYP single point for the elastic constants (16 atoms, 12×12×12 k-mesh): 8 s on 16 vCPUs (AMD EPYC).", "Together these used 6.7 vCPU-hours."]}}